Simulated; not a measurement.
{"formula": "AgZnPO4", "space_group": "P2_1/c", "property": "point defect", "of": {"defect": "Ag on Zn's site"}, "method": {"name": "r²SCAN supercell at one k-point, searched from several starting structures in PBEsol, corrected for its size, and set against HSE06's band edges", "program": "VASP 6.6.1, with our DFT code for the band edges and the permittivity, and pydefect 0.10.1 for the correction", "known_error": "This sort of defect wasn't checked systematically, but donors' levels deeper than 0.1 eV were 0.4 eV from measured ones on average, and anion vacancies' 0.6 eV, and localised holes were up to 0.8 eV too deep; formation energies were 0.5 eV off for Schottky and Frenkel pairs, nearly all in halides, and a like calculation of neutral oxygen vacancies was 0.8 eV off."}, "notes": ["Charges from +1 to −3 were calculated, in a supercell of 112 atoms whose images lie 12.5 Å apart. There, at one mean-value k-point, away from Γ, VASP relaxed 18 defect structures with PBEsol, and then, with r²SCAN, the best at each charge that the defect held. A relaxation stops, often at its first step in the second functional, once it is predicted to gain under 4 meV more in the first or 8 meV in the second, and that gain is counted. One that runs out of steps may have up to 50 meV left. The size correction (after Kumagai and Oba) uses a static permittivity of 5.9 to 7.4 by axis.", "The remaining notes are on the crystal's structure and ground state.", "r²SCAN puts Cu's and Ag's filled d levels too high, so such a compound's gap is typically 0.8 to 1.5 eV too narrow, and can close."], "caution": "Some of these results are doubtful; see the notes after them.", "structure": {"cell": {"a": 5.119, "b": 10.447, "c": 8.871, "beta": 124.08}, "sites": [["Ag", "4e", 0.1705, 0.1058, 0.4843], ["Zn", "4e", 0.3429, 0.6579, 0.5262], ["P", "4e", 0.3853, 0.1059, 0.2066], ["O", "4e", 0.0709, 0.1221, 0.1905], ["O", "4e", 0.3509, 0.671, 0.1155], ["O", "4e", 0.351, 0.1645, 0.0377], ["O", "4e", 0.4771, 0.5371, 0.7237]], "relaxed_in": "r²SCAN", "starting_structure": "a measured one from the Crystallography Open Database"}, "values": {"host_band_gap_eV": 3.59, "stable_charges": [0, -1], "further_charges_may_be_stable": true, "transition_levels": [{"charges": "0/-1", "above_valence_band_eV": 1.96, "below_conduction_band_eV": 1.64, "kind": "hole localised at the defect"}], "formation_energy_with_fermi_level_at_valence_band_top_eV": {"0": 0.75, "-1": 2.71}, "formation_energy_with_fermi_level_in_mid_gap_eV": 0.75, "growth_for_these_energies": {"favours_the_defect": "most", "chemical_potentials_from_elements_at_0_K_eV": {"Ag": -0.04, "Zn": -2.8}, "in_equilibrium_with": ["O₂ gas at 1000 K and 1 bar", "solid Ag₃PO₄ (structure by analogy)", "solid Zn₂P₂O₇ from the Materials Project"]}, "opposite_growth": {"chemical_potentials_from_elements_at_0_K_eV": {"Ag": 0.0, "Zn": -2.53}, "in_equilibrium_with": ["elemental Ag", "solid Zn₃(PO₄)₂ from the Materials Project"], "adds_to_formation_energy_eV": 0.23}, "unpaired_electrons": {"0": 1, "-1": 0}, "capture_of_a_carrier": {"charge_before": 0, "captures": "electron", "zero_phonon_line_eV": 1.64, "relaxation_energy_eV": 0.98, "mean_phonon_energy_meV": 63, "huang_rhys_factor": null, "classical_barrier_to_nonradiative_capture_eV": 0.11, "emission_peak_if_radiative_eV": 0.65, "emission_width_at_300_K_eV": 0.64}}, "ground_state": {"method": "r²SCAN", "program": "our DFT code", "energy_above_hull_meV_per_atom": 0, "magnetic_order": "none"}, "notes_on_the_results": {"notes": ["Aligned by the mean electrostatic potential, HSE06's valence-band top lies 0.90 eV below r²SCAN's, and its conduction-band bottom 0.47 eV above r²SCAN's, whose gap is 2.22 eV with the supercell's settings. Unless it is said below, a deep level stays put while those edges move, so its depth changes by that edge's shift.", "At the level (0/−1) the hole is localised on a single Ag (one with 4 O neighbours). Its energy is taken from the orbital that it empties, in the distorted cell with that orbital filled, since r²SCAN would spread it out, and moves with the valence-band top from r²SCAN to HSE06. It isn't known whether the defect can turn positive, since no starting structure put a second hole into the first one's distortion.", "At a charge of −1, it has 4 O at 2.23 to 2.36 Å, where Zn had 4 O at 1.94 Å, and lies 0.3 Å off the site. At a charge of 0 the defect has the localised hole. 71% of its orbital is on one Ag, with 6% on one O nearby. The Ag's 4 bonds to O, of 2.23 to 2.36 Å, shorten by between 0.09 and 0.18 Å.", "At a charge of 0 the defect can capture an electron from the conduction-band bottom, which frees 1.64 eV. The atoms then move, by 5.6 amu^½ Å in mass-weighted distance, and give 0.98 eV to phonons, so the emission peaks at 0.65 eV. Of that relaxation, 0.33 eV is the correction for the cell's size, mostly for the ions' polarisation beyond it. The motion and its forces are only those within the cell. By the forces that set off that motion, the phonons' mean energy is 63 meV, and so the Huang–Rhys factor is 15. That makes the band 0.59 eV wide at half its height in the cold, and 0.64 eV at 300 K. The two states' parabolas cross 0.11 eV up, which is the classical barrier to capture without light. Any error in HSE06's gap passes into these energies. Stiff modes rule the phonons' mean energy, and far softer ones the atoms' motion, so that Huang–Rhys factor can't be trusted. This isn't the light of a transition within Ag's own d or f shells, which wasn't calculated. In our tests in GaN, this method's emission peaks were 0.15 to 0.9 eV too low.", "Where Ag has a partly filled d or f shell, its levels are less sure, since r²SCAN misplaces such a shell. At a charge of +1, r²SCAN's own state would be stable. It is left out, since this method can't put a further hole's energy on the same footing as the trapped first one's, so the defect may well turn positive.", "These further numbers aren't settled. A state at a charge of +1 isn't counted, since this method can't put a further, loosely held hole on the same footing as the trapped first one. If it is counted, then by r²SCAN's own states, at +1, 0 and −1, without the trapped one, (+1/0) lies 0.71 eV above the valence-band top.", "By this method a hole also traps itself in the perfect crystal, by 0.69 eV, so no more than the rest of its depth binds it to the defect.", "O₂ is taken as no richer than at 1000 K and 1 bar, and all else is at 0 K. With the Fermi level less than 0.89 eV below the conduction-band bottom its energy is below zero, so it would form until it had pushed the Fermi level back. The supercell's shape and volume were held, and the strain around this Ag reaches its images, so the formation energies may be too high or too low.", "Only the nearest neighbours are listed, so longer bonds may be left out. HSE06 often makes so wide a gap too narrow, by a few tenths of an eV or, in the widest, by over 2 eV, so levels may lie further from one edge or both than is given, and one just inside the true gap may be missed. The edges' error also passes into the formation energies of charged states, and of those with a shallow or localised carrier.", "The remaining notes are on the crystal's structure and ground state.", "An estimate puts this formula's other structure higher. It rests on a stored DFT result in our DFT code's r²SCAN+rVV10, shifted by a fit to the scale of our DFT code's r²SCAN. Only the shift depends on a structure that a learned potential relaxed."]}, "run_times": {"this_property": ["Our DFT code, r²SCAN single point (28 atoms, 36 k-points): 16 s on 4 vCPUs (Intel Xeon Platinum 8488C).", "Our DFT code, HSE06 single point with band energies (28 atoms, 45 k-points, bands at 3 k-points): 7.2 min on 16 vCPUs (Intel Xeon).", "Our DFT code, r²SCAN single point with band energies (28 atoms, 72 k-points, bands at 4 k-points): 6 s on 16 vCPUs (AMD EPYC).", "Our DFT code, r²SCAN DFPT Γ-point phonons, permittivity and Born charges with their ground state (28 atoms, 54 k-points, further k-points of its own for the field's response): 3.5 min on 16 vCPUs (AMD EPYC).", "pydefect, finite-size charge corrections, 26 runs: 2 to 4 s each on 4 vCPUs, summing to 67 s.", "Its runs, timed or not, include those on the perfect crystal, and any on an element, but not those behind its hull of competing phases."]}}